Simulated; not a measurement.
{"fragment": "CH3C(C)CC(CH2)CH2", "formula": "C7H7", "face": "Ru(10-15)", "about": "Part of a network of reactions for the thermal atomic layer deposition of Ru on itself. The slab was cut from the crystal at rev-vdW-DF2's lattice (a = 2.711, c = 4.276 Å), and is 7.2 Å thick, with its lowest 50% of atoms held. It has narrow (0001) terraces, between steps of both close-packed sorts. In rev-vdW-DF2's tests of this slab with Cl, CO and an adatom, a finer k-mesh than the energies' moved an energy of adsorption by up to 0.01 eV (0.6%), a wider cell (where the site was the same) by 0.01 eV (0.6%), and more held layers by 0.13 eV (7.0%), where the percentages are of those energies' mean size.", "method": "Plane-wave PAW DFT. rev-vdW-DF2 made the structures and vibrations, from starts that learned potentials proposed, and r²SCAN+rVV10, optB88-vdW and RPBE are single points on those structures. optB88-vdW is close kin to rev-vdW-DF2, so their agreement shows little, and RPBE has no dispersion, so it binds large fragments too weakly. A star marks what is adsorbed. Each fragment is alone in its cell on a clean face, where a film that grows is crowded and rough. Energies are electronic, with no zero-point energy unless they say so. The slab is Ru80, with its lowest 40 atoms held, in a cell of 1.35 nm² by 25 Å, with a dipole correction. Its k-mesh is 2×2 shifted for structures and 3×3 for energies, which are extrapolated from a Gaussian smearing of 0.2 eV. Each energy had a search for lower electronic states. rev-vdW-DF2's also tested for a magnet, and the other methods have spin only where it found one. Free molecules and solids were relaxed in rev-vdW-DF2 too, in cells and meshes of their own, and each method has one cutoff for them and the slab. Atoms count as bonded within 1.22 times the sum of their covalent radii plus 0.1 Å, and hollows of different stacking aren't told apart. Wavenumbers are with the slab held still, so by the reduced mass the stretch of a bond to one of its atoms is too low, by up to about half where that atom is much the lighter.", "search": "The learned potential PET-MAD relaxed 112 starts, which were made by docking it at random sites. It then tried 96 changes to the lowest. Another learned potential relaxed 144 more starts. DFT relaxed 5 of the proposed structures.", "known_errors": ["Against 9 binding energies of H, O and small molecules on Ru, Rh and Ir, derived from measurements, the mean absolute error was 0.33 eV (29% of the mean size) in rev-vdW-DF2, 0.49 (43%) in r²SCAN+rVV10, 0.33 (29%) in optB88-vdW and 0.29 (25%) in RPBE. In rev-vdW-DF2, all of them were too strong. RPBE's error is mostly that of NH₃ and two alkanes, which it binds too weakly or not at all. In rev-vdW-DF2, 7 differences between them of over 0.2 eV (0.61 on average) were 25% off, and 100% had the right sign. So rev-vdW-DF2 missed our pass mark (0.2 eV and 25%, with differences under 50% off and 85% right in sign). Trends between faces are barely tested. No measured case had a halogen, a precursor or a large ligand, or was on Mo or a compound.", "A random 75 early fragments were searched again, about three times as hard and from another seed. In rev-vdW-DF2 that found a state over 0.1 eV lower (3% of a mean formation energy) in 6 of them, by at most 0.8 eV. The larger ones among them had had about 50 to 65 starts on PET-MAD, where later ones have 112."], "first_starts_that_became_something_else_on_PET-MAD": {"cyclo[C(CH2)CC(CH3)CCH2]*": 2, "cyclo[C(C(C)(CH3))C(CH2)CH2]*": 2, "cyclo[C(CC(C)(CH3))CH2CH2]*": 2}, "formation_energy_eV": {"reaction": "7 CH4(g) → CH3C(C)CC(CH2)CH2* + 10.5 H2(g)", "rev-vdW-DF2": 5.18, "r²SCAN+rVV10": 5.8, "optB88-vdW": 5.44, "RPBE": 7.88, "range": "2.70 eV, 44% of their mean size (0.62 eV without RPBE)", "signs": "agree"}, "in_rev-vdW-DF2": {"bonded": "C to 4 Ru; C to 1 Ru (×2); C to 2 Ru (×3)", "bonds_to_the_slab_Å": {"C1–Ru(s)": [2.06, 2.21, 2.22, 2.42], "C2–Ru(s)": [2.33], "C7–Ru(s)": [2.14, 2.18], "C8–Ru(s)": [2.11], "C9–Ru(s)": [2.29, 2.4], "C12–Ru(s)": [2.26, 2.4]}, "own_bonds_Å": {"C1–C2": 1.49, "C2–C3": 1.51, "C2–C7": 1.44, "C7–C8": 1.5, "C8–C9": 1.46, "C8–C12": 1.47}, "bader_charge_e": -1.21, "bader_charges_e": {"C1": -0.55, "C2": -0.05, "C3": 0.02, "C7": -0.28, "C8": -0.08, "C9": -0.23, "C12": -0.24}, "work_function_eV": {"clean": 4.87, "with_it": 4.39}, "d_band_centre_of_the_bonded_atoms_when_clean_eV": -1.43, "largest_move_of_a_slab_atom_Å": 0.12, "wavenumbers_cm-1": "107 126 146 160 243 256 275 295 318 355 392 444 510 543 591 634 659 678 792 866 874 924 946 963 983 996 1149 1201 1216 1279 1341 1363 1371 1420 1429 2792 2835 2930 2982 3035 3036 3043", "poses_and_their_eV_above_it_on_the_structures_mesh": [["C to 4 Ru; C to 1 Ru (×2); C to 2 Ru (×3)", 0.0], ["C to 3 Ru (×2); C to 1 Ru; C to 2 Ru (×2)", 0.04], ["C to 4 Ru; C to 1 Ru (×3)", 0.04], ["C to 3 Ru; C to 2 Ru; C to 1 Ru (×3)", 0.07], ["C to 3 Ru; C to 1 Ru (×3); C to 2 Ru (×2); H to 1 Ru", 0.32]], "structure_Å": "C1 0.00 0.00 0.09; C2 -1.11 0.01 1.08; C3 -0.91 -0.83 2.33; H4 -0.70 -1.87 2.07; H5 -1.77 -0.78 3.01; H6 -0.03 -0.43 2.87; C7 -2.24 0.89 0.92; C8 -3.52 0.77 1.69; C9 -4.37 1.94 1.86; H10 -3.83 2.91 1.94; H11 -5.21 1.85 2.57; C12 -4.20 -0.52 1.86; H13 -3.55 -1.42 1.93; H14 -5.05 -0.55 2.55; Ru(s) -0.41 1.18 -1.55; Ru(s) -0.12 -1.56 -1.48; Ru(s) 1.74 1.34 -0.13; Ru(s) 2.04 -1.28 -0.13; Ru(s) -2.46 -0.49 -0.75; Ru(s) -2.70 2.19 -0.72; Ru(s) -4.82 0.65 0.03; Ru(s) -5.02 3.38 0.05; Ru(s) -4.45 -2.07 0.04"}, "run_times": ["a search for a fragment's poses with the learned potential PET-MAD (94 atoms): 690 s on 16 vCPUs (AMD EPYC).", "relaxations with a learned potential, and not DFT (94 atoms): 28 s on one shared H100.", "rev-vdW-DF2 relaxation of a slab, 6 runs (80 to 94 atoms): 45 to 540 s each on 16 vCPUs (AMD EPYC, Intel Xeon).", "rev-vdW-DF2 single point on a slab, with a search for lower electronic states, 4 runs (80 to 94 atoms): 31 to 882 s each on 16 vCPUs (AMD EPYC).", "r²SCAN+rVV10 single point on a slab, with a search for lower electronic states, 2 runs (80 to 94 atoms): 170 to 289 s each on 16 vCPUs (AMD EPYC).", "optB88-vdW single point on a slab, with a search for lower electronic states, 2 runs (80 to 94 atoms): 45 to 91 s each on 16 vCPUs (AMD EPYC, Intel Xeon).", "RPBE single point on a slab, with a search for lower electronic states, 2 runs (80 to 94 atoms): 39 to 90 s each on 16 vCPUs (AMD EPYC, Intel Xeon).", "rev-vdW-DF2 force constants of an adsorbate by finite differences in the DFT code, 3 runs (94 atoms): 787 to 920 s each on 16 vCPUs (AMD EPYC, Intel Xeon)."]}